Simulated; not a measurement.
{"formula": "Zn2GaO2N", "space_group": "Cmc2_1", "property": "surface energy and band edges", "of": {"face": "(0 1 0)", "termination": "Zn2GaO2N, with Zn2GaO2N at 0.93 Å beneath it as cut"}, "method": {"name": "r²SCAN on a slab, with HSE06 for the band edges that are marked so", "program": "dft", "known_error": "In our tests on ten faces, ionisation energies were on average 0.4 eV off in HSE06 and 0.8 in r²SCAN, and up to 1.1 and 1.7 too low (MgO), and seven faces' affinities 0.3 and 0.4 eV off on average, and up to 0.9 and 1.2; the surface energy is untested."}, "notes": ["The band edges are the crystal's own, and leave out the face's states in the gap.", "The cut breaks 8.0 Zn–O (2.01 Å) and 4.0 Ga–N (1.89 Å) bonds per nm², for the two new faces together.", "The slab is bare and stoichiometric. A learned potential (PET-OMat) chose its cut and starting positions, from which r²SCAN relaxed it, with its middle held. A reconstruction may have been missed.", "The remaining notes are on the crystal's structure and ground state.", "The gap of an oxide of Zn, Cd, In or tetravalent Sn in r²SCAN is often half the real one."], "values": {"surface_energy_J_per_m2": 1.39, "ionisation_energy_eV": 6.12, "electron_affinity_eV": 4.55, "ionisation_energy_hse06_eV": 6.76, "electron_affinity_hse06_eV": 4.12, "gap_at_face_eV": 1.25, "filled_surface_states_above_valence_top_eV": 0.33, "tensile_surface_stress_averaged_over_directions_N_per_m": -1.3, "outer_atoms_move_out_from_slab_middle_A": {"O": -0.06, "Zn": -0.29, "N": 0.12, "Ga": -0.34}}, "structure": {"cell": {"a": 9.607, "b": 5.59, "c": 5.229}, "sites": [["Zn", "8b", 0.1613, 0.1707, 0], ["Ga", "4a", 0, 0.3443, 0.4941], ["O", "8b", 0.1602, 0.1729, 0.6118], ["N", "4a", 0, 0.3433, 0.1331]], "relaxed_in": "r²SCAN", "starting_structure": "a calculated one from the Alexandria database", "slab": {"atoms": 72, "thickness_A": 16.8, "surface_cell": {"a": 5.23, "b": 9.61, "gamma": 90.0}}}, "ground_state": {"method": "r²SCAN", "program": "dft", "energy_above_hull_meV_per_atom": 18, "magnetic_order": "none"}, "run_times": {"this_property": ["The learned potential PET-OMat, first guess at the structure, which DFT may not use (12 atoms): 11 s on 4 vCPUs (AMD EPYC).", "The learned potential PET-OMat, screening and relaxations of candidate slabs, 3 runs (at most 128 atoms): from 72 s (1 face) to 5.6 min (12 faces) on 16 vCPUs (AMD EPYC), summing to 8.2 min.", "r²SCAN relaxation in a fixed cell, 6 runs (cell with vacuum): from 21 s (36 atoms, 12 k-points, 4 steps) to 47 s (72 atoms, 8 k-points, 5 steps) on 16 vCPUs (AMD EPYC), summing to 3.1 min.", "r²SCAN single point, 8 runs: from 12 s (12 atoms, 80 k-points) to 64 s (48 atoms, 12 k-points, cell with vacuum) on 4 vCPUs (AMD EPYC), summing to 4.4 min.", "r²SCAN single point, 5 runs (cell with vacuum): from 18 s (36 atoms, 16 k-points) to 37 s (72 atoms, 12 k-points) on 16 vCPUs (AMD EPYC), summing to 2.5 min.", "r²SCAN single point with band energies, 3 runs (cell with vacuum): from 60 s (60 atoms, 16 k-points, bands at 28 k-points) to 87 s (60 atoms, 16 k-points, bands at 38 k-points) on 16 vCPUs (AMD EPYC), summing to 3.6 min.", "r²SCAN single point with band energies, 2 runs (12 atoms, bands at 1 k-point): 7 s (60 k-points) and 9 s (64 k-points) on 4 vCPUs (AMD EPYC).", "HSE06 single point (12 atoms, 64 k-points): 17 s on 16 vCPUs (Intel Xeon).", "HSE06 single point, 3 runs (cell with vacuum): from 3.1 min (36 atoms, 9 k-points) to 9.9 min (48 atoms, 6 k-points) on 16 vCPUs (AMD EPYC), summing to 20 min.", "Together these used 10 vCPU-hours.", "These runs were for 3 cuts of its faces together."]}}